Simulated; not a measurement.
{"material": "amorphous Zr₀.₉Ta₀.₁O₂.₀₅ on AlGaAs₂", "family": "amorphous insulators on silicon, germanium and other cubic channels", "design": {"channel": "AlGaAs2", "host": "Zr", "guest": "Ta", "share": 0.1, "nitrogen": 0}, "what": "one periodic stack of amorphous Zr₀.₉Ta₀.₁O₂.₀₅ and AlGaAs₂(001), with two interfaces", "formula": "Al24Ga24Ta4Zr37As40O96", "method": "A stack is periodic, with two abrupt interfaces on AlGaAs₂(001), and has no native oxide, interlayer, hydrogen or fixed charge. Both of the channel's faces end in Al and Ga. The insulator has just enough extra anions to take the electrons of the faces' cut bonds. The channel is an unstrained, ordered cell of eight atoms, and not a random alloy. The insulator was melted and quenched between the faces by the learned potential PET-MAD, with every mass set to 25 u, under restraints that keep the channel whole, its back bonds free of anions, the anions apart and the film unpolarised. Then r²SCAN relaxed it for up to about eight steps at one k-point, with the channel's inner planes held, and lined up the two sides by the potentials at their atoms. The insulator's edges are medians over 6 cells of the glass alone, which PET-MAD quenched and r²SCAN relaxed. They are from PBE0 with 1/ε∞ of exact exchange, in one snapshot of PET-MAD's zero-point and 300 K vibrations. The channel's edges are HSE06's at r²SCAN's lattice, with the valence edge raised as spin–orbit coupling raises r²SCAN's. The code is our DFT code, but for the channel's lattice and spin–orbit shift and the glass's ε∞, which are VASP's.", "check_against_measurements": {"summary": "This method failed its check, against internal photoemission from one group on 12 channels and photoemission from seven groups on silicon. Between channels, a change in the insulator's conduction edge over the channel's valence edge was 0.68 eV off (root mean square), where 0.5 was allowed and predicting no change gives 0.70. A change of insulator was 0.69 eV off for electrons, against 0.64, and 0.87 for holes, against 0.92. Without silica, both were about twice as far off as predicting no change. Against internal photoemission, the conduction edges of insulators other than silica lay 0.5 eV too low on silicon, on average, and 0.5 eV too high on germanium. Barriers for holes were 0.7 eV too high on average, and Al₂O₃'s and HfO₂'s on silicon 0.9 to 2.3 eV too high. Nine of the alloy channels weren't compared, SiGe among them. The channel's gap, which the barrier for electrons subtracts, is unchecked, as are the density, the permittivity and the bonds.", "properties": {}}, "caveats": ["The potential feels no long-range field, and it sets where the ions near the interface end up, and so the interface's dipole. Melting eight pairs again in r²SCAN moved their mean barriers by up to 0.7 eV, and the standard errors leave that out.", "A stack has a gap if r²SCAN gives it over 0.3 eV at its one k-point. The others are averaged in, and the mean is unsound if they are the majority.", "By our own rule, a cell is partly crystallised if its cations' strongest Bragg peak is over half a perfect crystal's. Glassy ones have 0.15 to 0.4 of it, and some lie between.", "The hybrid's gaps of these glasses can miss those of real films by about 2 eV either way. Silica's is 9.9 eV against a measured 8.9 (Afanas'ev and Stesmans, 2000)."], "this_stack": {"electron_barrier_ev": 0.673, "hole_barrier_ev": 3.038, "r2scan_gap_at_one_k_point_ev": 1.98}, "mean_of_all_stacks": {"electron_barrier_ev": 0.723, "hole_barrier_ev": 2.984, "percent_with_a_gap": 100.0}, "partly_crystallised": false, "strongest_bragg_peak_of_the_cations": 0.284, "mean_atom_of_the_channel_faces": {"bonds_to_insulator_anions": 2.0, "bonds_to_insulator_cations": 0.0, "bonds_along_the_face": 0.0, "share_with_under_four_bonds": 0.0}, "largest_force_left_ev_angstrom": 0.164, "quench_ps": 13.8, "structure_from_learned_potential": {"lattice_angstrom": [[11.347, 0.0, 0.0], [0.0, 11.347, 0.0], [0.0, 0.0, 31.208]], "sites_fractional": [["Al", 0.0245, 0.0131, 0.4594], ["Ga", 0.2297, 0.2416, 0.4421], ["Al", 0.9498, 0.4767, 0.459], ["Ga", 0.2589, 0.7596, 0.4555], ["Al", 0.4592, 0.9808, 0.4701], ["Ga", 0.7565, 0.2757, 0.4473], ["Al", 0.5307, 0.5214, 0.461], ["Ga", 0.7295, 0.7318, 0.4469], ["As", 0.1026, 0.3811, 0.4085], ["As", 0.3812, 0.1189, 0.4116], ["As", 0.1199, 0.8704, 0.4111], ["As", 0.3772, 0.6186, 0.4148], ["As", 0.6143, 0.3844, 0.406], ["As", 0.8785, 0.1224, 0.4124], ["As", 0.6005, 0.8789, 0.4143], ["As", 0.8704, 0.6181, 0.4062], ["Al", 0.9951, 0.2447, 0.3631], ["Ga", 0.2495, 0.998, 0.3652], ["Al", 0.997, 0.7471, 0.3641], ["Ga", 0.2458, 0.4985, 0.3659], ["Al", 0.4982, 0.2471, 0.3639], ["Ga", 0.7434, 0.9973, 0.368], ["Al", 0.4947, 0.7485, 0.3653], ["Ga", 0.7465, 0.4983, 0.3614], ["As", 0.1246, 0.125, 0.3182], ["As", 0.3754, 0.375, 0.3182], ["As", 0.1246, 0.625, 0.3182], ["As", 0.3754, 0.875, 0.3182], ["As", 0.6246, 0.125, 0.3182], ["As", 0.8754, 0.375, 0.3182], ["As", 0.6246, 0.625, 0.3182], ["As", 0.8754, 0.875, 0.3182], ["Al", 0.0, 0.0, 0.2727], ["Ga", 0.25, 0.25, 0.2727], ["Al", 0.0, 0.5, 0.2727], ["Ga", 0.25, 0.75, 0.2727], ["Al", 0.5, 0.0, 0.2727], ["Ga", 0.75, 0.25, 0.2727], ["Al", 0.5, 0.5, 0.2727], ["Ga", 0.75, 0.75, 0.2727], ["As", 0.1246, 0.375, 0.2273], ["As", 0.3754, 0.125, 0.2273], ["As", 0.1246, 0.875, 0.2273], ["As", 0.3754, 0.625, 0.2273], ["As", 0.6246, 0.375, 0.2273], ["As", 0.8754, 0.125, 0.2273], ["As", 0.6246, 0.875, 0.2273], ["As", 0.8754, 0.625, 0.2273], ["Al", 0.0, 0.25, 0.1818], ["Ga", 0.25, 0.0, 0.1818], ["Al", 0.0, 0.75, 0.1818], ["Ga", 0.25, 0.5, 0.1818], ["Al", 0.5, 0.25, 0.1818], ["Ga", 0.75, 0.0, 0.1818], ["Al", 0.5, 0.75, 0.1818], ["Ga", 0.75, 0.5, 0.1818], ["As", 0.1246, 0.125, 0.1364], ["As", 0.3754, 0.375, 0.1364], ["As", 0.1246, 0.625, 0.1364], ["As", 0.3754, 0.875, 0.1364], ["As", 0.6246, 0.125, 0.1364], ["As", 0.8754, 0.375, 0.1364], ["As", 0.6246, 0.625, 0.1364], ["As", 0.8754, 0.875, 0.1364], ["Al", 0.9983, 0.0053, 0.0907], ["Ga", 0.2543, 0.2469, 0.0903], ["Al", 0.0055, 0.4965, 0.0895], ["Ga", 0.2513, 0.7506, 0.0895], ["Al", 0.5001, 0.0016, 0.0893], ["Ga", 0.7501, 0.2498, 0.0893], ["Al", 0.4962, 0.5035, 0.0912], ["Ga", 0.7559, 0.7449, 0.0911], ["As", 0.1335, 0.3715, 0.0435], ["As", 0.377, 0.1256, 0.0429], ["As", 0.1294, 0.8843, 0.0486], ["As", 0.3819, 0.6295, 0.0406], ["As", 0.6205, 0.3794, 0.0478], ["As", 0.8832, 0.134, 0.0412], ["As", 0.6325, 0.8734, 0.0454], ["As", 0.8839, 0.6237, 0.0445], ["Al", 0.0423, 0.2252, 0.9938], ["Ga", 0.2373, 0.0108, 0.9972], ["Al", 0.9999, 0.7714, 0.0036], ["Ga", 0.2736, 0.4816, 0.9974], ["Al", 0.4841, 0.2741, 0.0005], ["Ga", 0.7816, 0.9765, 0.0029], ["Al", 0.5454, 0.7241, 0.9991], ["Ga", 0.7421, 0.5074, 0.0031], ["O", 0.6965, 0.1622, 0.8098], ["O", 0.6788, 0.8298, 0.6423], ["O", 0.2537, 0.0405, 0.7234], ["O", 0.273, 0.8295, 0.7843], ["Zr", 0.3384, 0.6932, 0.7162], ["O", 0.6498, 0.7727, 0.7383], ["Zr", 0.6218, 0.1645, 0.5407], ["O", 0.0175, 0.3212, 0.9513], ["O", 0.5577, 0.2842, 0.874], ["O", 0.3679, 0.5347, 0.864], ["Zr", 0.5772, 0.7479, 0.8004], ["O", 0.033, 0.5522, 0.4947], ["O", 0.63, 0.0057, 0.6938], ["O", 0.6656, 0.1851, 0.4822], ["Zr", 0.3576, 0.9795, 0.7735], ["Zr", 0.0563, 0.6481, 0.5447], ["Zr", 0.0402, 0.9318, 0.5906], ["O", 0.1199, 0.6894, 0.8258], ["Zr", 0.1002, 0.3922, 0.9055], ["O", 0.3597, 0.8684, 0.485], ["O", 0.7741, 0.2145, 0.8981], ["O", 0.5545, 0.1996, 0.9595], ["Ta", 0.6644, 0.0884, 0.7497], ["O", 0.1893, 0.4641, 0.8169], ["O", 0.9425, 0.531, 0.8078], ["Zr", 0.3, 0.8329, 0.5504], ["O", 0.9078, 0.3993, 0.7418], ["Zr", 0.3994, 0.4179, 0.9064], ["O", 0.5149, 0.9139, 0.7921], ["O", 0.8061, 0.1684, 0.6404], ["O", 0.8994, 0.8694, 0.9776], ["O", 0.7258, 0.6394, 0.814], ["Zr", 0.2221, 0.2836, 0.823], ["O", 0.8794, 0.6768, 0.6475], ["O", 0.9901, 0.6487, 0.7369], ["O", 0.6563, 0.6327, 0.9769], ["O", 0.0597, 0.4915, 0.6895], ["O", 0.1313, 0.299, 0.7655], ["O", 0.0429, 0.2818, 0.8568], ["O", 0.5677, 0.4977, 0.9087], ["O", 0.4167, 0.7122, 0.5697], ["Zr", 0.1412, 0.6832, 0.9115], ["Zr", 0.7763, 0.4892, 0.782], ["O", 0.3926, 0.3074, 0.8113], ["O", 0.615, 0.3979, 0.7848], ["Zr", 0.8771, 0.2161, 0.8439], ["O", 0.5706, 0.0653, 0.6006], ["O", 0.4995, 0.6931, 0.6719], ["O", 0.8434, 0.58, 0.5546], ["O", 0.2453, 0.2309, 0.5778], ["Ta", 0.5527, 0.2694, 0.8113], ["O", 0.8308, 0.4328, 0.6606], ["Zr", 0.1073, 0.1201, 0.7518], ["O", 0.7729, 0.4068, 0.9593], ["O", 0.4189, 0.8762, 0.7105], ["O", 0.4383, 0.6594, 0.7766], ["O", 0.3666, 0.911, 0.6116], ["Zr", 0.0933, 0.7682, 0.7663], ["Zr", 0.9033, 0.9602, 0.8007], ["O", 0.125, 0.109, 0.9771], ["O", 0.7801, 0.0861, 0.5593], ["O", 0.4915, 0.0449, 0.5197], ["O", 0.9342, 0.7849, 0.5566], ["Zr", 0.2739, 0.9383, 0.6675], ["Zr", 0.4094, 0.8678, 0.9081], ["Zr", 0.8286, 0.9171, 0.5284], ["Zr", 0.1411, 0.1863, 0.6392], ["Ta", 0.5822, 0.8328, 0.6917], ["O", 0.8883, 0.0222, 0.8628], ["O", 0.7, 0.8345, 0.5574], ["O", 0.2011, 0.72, 0.5102], ["Ta", 0.8935, 0.5652, 0.6908], ["O", 0.7296, 0.3243, 0.5592], ["O", 0.1336, 0.1212, 0.4661], ["O", 0.8216, 0.8471, 0.4731], ["O", 0.3109, 0.9335, 0.9524], ["O", 0.2397, 0.1052, 0.8029], ["Zr", 0.4614, 0.6066, 0.6131], ["O", 0.2342, 0.5085, 0.937], ["O", 0.5086, 0.1456, 0.7661], ["O", 0.5047, 0.0075, 0.8884], ["O", 0.7544, 0.2006, 0.7243], ["O", 0.7596, 0.5732, 0.7258], ["O", 0.1045, 0.5353, 0.5883], ["Zr", 0.0721, 0.478, 0.7638], ["Zr", 0.7218, 0.0159, 0.6265], ["Zr", 0.8693, 0.9036, 0.9122], ["O", 0.0302, 0.5518, 0.891], ["O", 0.3111, 0.5916, 0.6634], ["O", 0.9973, 0.7851, 0.8951], ["Zr", 0.3654, 0.3641, 0.5438], ["O", 0.9535, 0.136, 0.7905], ["Zr", 0.6365, 0.6674, 0.9082], ["O", 0.2415, 0.0113, 0.5518], ["O", 0.8729, 0.9275, 0.6105], ["O", 0.2854, 0.7551, 0.8819], ["O", 0.115, 0.9861, 0.6461], ["Zr", 0.7771, 0.7157, 0.5952], ["O", 0.036, 0.115, 0.5864], ["O", 0.7576, 0.9616, 0.7682], ["O", 0.4744, 0.2472, 0.5659], ["O", 0.1033, 0.7057, 0.9706], ["O", 0.3958, 0.3812, 0.9739], ["O", 0.2011, 0.795, 0.7018], ["O", 0.6511, 0.6076, 0.4813], ["O", 0.9909, 0.2711, 0.5299], ["O", 0.2257, 0.3265, 0.6596], ["Zr", 0.1816, 0.4829, 0.6423], ["O", 0.514, 0.7747, 0.947], ["Zr", 0.8862, 0.2825, 0.6856], ["O", 0.036, 0.1774, 0.6962], ["Zr", 0.7118, 0.4903, 0.5335], ["O", 0.2164, 0.6069, 0.7544], ["O", 0.7642, 0.7914, 0.8866], ["O", 0.4999, 0.446, 0.5097], ["Zr", 0.132, 0.1665, 0.5303], ["O", 0.9963, 0.3041, 0.6273], ["O", 0.7982, 0.3724, 0.8392], ["O", 0.8209, 0.4074, 0.4795], ["O", 0.9303, 0.7903, 0.8073], ["O", 0.5287, 0.7436, 0.8635], ["Zr", 0.6229, 0.1173, 0.9129], ["Zr", 0.7195, 0.3968, 0.9012], ["O", 0.153, 0.794, 0.5851], ["Zr", 0.3837, 0.0871, 0.5877], ["O", 0.7353, 0.0016, 0.9443], ["Zr", 0.9065, 0.6565, 0.8527], ["O", 0.6324, 0.5857, 0.5888], ["O", 0.0025, 0.9922, 0.5164], ["O", 0.2564, 0.2938, 0.499], ["O", 0.3541, 0.4741, 0.5934], ["O", 0.7847, 0.5674, 0.893], ["Zr", 0.287, 0.6315, 0.8199], ["O", 0.0462, 0.9443, 0.7606], ["Zr", 0.8901, 0.2423, 0.58], ["O", 0.314, 0.1099, 0.6453], ["O", 0.2618, 0.311, 0.8885]]}, "structure_after_r2scan": {"lattice_angstrom": [[11.347, 0.0, 0.0], [0.0, 11.347, 0.0], [0.0, 0.0, 31.208]], "sites_fractional": [["Al", 0.0254, 0.0126, 0.4582], ["Ga", 0.2305, 0.2405, 0.4416], ["Al", 0.9501, 0.474, 0.4585], ["Ga", 0.2588, 0.7581, 0.4547], ["Al", 0.4584, 0.9793, 0.4696], ["Ga", 0.7564, 0.274, 0.4472], ["Al", 0.5313, 0.5195, 0.461], ["Ga", 0.7276, 0.729, 0.4468], ["As", 0.1033, 0.3798, 0.4086], ["As", 0.3811, 0.1181, 0.4114], ["As", 0.1205, 0.8693, 0.4108], ["As", 0.3769, 0.6167, 0.415], ["As", 0.6152, 0.3837, 0.4061], ["As", 0.8779, 0.1218, 0.4125], ["As", 0.6001, 0.8771, 0.4145], ["As", 0.8705, 0.6178, 0.4066], ["Al", 0.9953, 0.2445, 0.3629], ["Ga", 0.2489, 0.9975, 0.3648], ["Al", 0.9967, 0.7465, 0.3639], ["Ga", 0.2454, 0.4978, 0.3655], ["Al", 0.4983, 0.247, 0.3638], ["Ga", 0.7427, 0.996, 0.3679], ["Al", 0.4938, 0.7472, 0.3652], ["Ga", 0.7468, 0.4986, 0.3613], ["As", 0.1246, 0.125, 0.3182], ["As", 0.3754, 0.375, 0.3182], ["As", 0.1246, 0.625, 0.3182], ["As", 0.3754, 0.875, 0.3182], ["As", 0.6246, 0.125, 0.3182], ["As", 0.8754, 0.375, 0.3182], ["As", 0.6246, 0.625, 0.3182], ["As", 0.8754, 0.875, 0.3182], ["Al", 0.0, 0.0, 0.2727], ["Ga", 0.25, 0.25, 0.2727], ["Al", 0.0, 0.5, 0.2727], ["Ga", 0.25, 0.75, 0.2727], ["Al", 0.5, 0.0, 0.2727], ["Ga", 0.75, 0.25, 0.2727], ["Al", 0.5, 0.5, 0.2727], ["Ga", 0.75, 0.75, 0.2727], ["As", 0.1246, 0.375, 0.2273], ["As", 0.3754, 0.125, 0.2273], ["As", 0.1246, 0.875, 0.2273], ["As", 0.3754, 0.625, 0.2273], ["As", 0.6246, 0.375, 0.2273], ["As", 0.8754, 0.125, 0.2273], ["As", 0.6246, 0.875, 0.2273], ["As", 0.8754, 0.625, 0.2273], ["Al", 0.0, 0.25, 0.1818], ["Ga", 0.25, 0.0, 0.1818], ["Al", 0.0, 0.75, 0.1818], ["Ga", 0.25, 0.5, 0.1818], ["Al", 0.5, 0.25, 0.1818], ["Ga", 0.75, 0.0, 0.1818], ["Al", 0.5, 0.75, 0.1818], ["Ga", 0.75, 0.5, 0.1818], ["As", 0.1246, 0.125, 0.1364], ["As", 0.3754, 0.375, 0.1364], ["As", 0.1246, 0.625, 0.1364], ["As", 0.3754, 0.875, 0.1364], ["As", 0.6246, 0.125, 0.1364], ["As", 0.8754, 0.375, 0.1364], ["As", 0.6246, 0.625, 0.1364], ["As", 0.8754, 0.875, 0.1364], ["Al", 0.9992, 0.0047, 0.0905], ["Ga", 0.2548, 0.2464, 0.0903], ["Al", 0.0058, 0.4962, 0.0894], ["Ga", 0.2523, 0.7495, 0.0899], ["Al", 0.5006, 0.0012, 0.0892], ["Ga", 0.7508, 0.2493, 0.0898], ["Al", 0.4969, 0.5026, 0.0908], ["Ga", 0.7558, 0.7448, 0.0912], ["As", 0.1337, 0.3705, 0.043], ["As", 0.3774, 0.1246, 0.0422], ["As", 0.1314, 0.8833, 0.0486], ["As", 0.3823, 0.6292, 0.04], ["As", 0.6217, 0.3776, 0.0475], ["As", 0.8834, 0.1334, 0.0409], ["As", 0.6328, 0.8731, 0.0449], ["As", 0.8838, 0.6236, 0.0442], ["Al", 0.0429, 0.2229, 0.994], ["Ga", 0.238, 0.0086, 0.9966], ["Al", 0.0015, 0.77, 0.004], ["Ga", 0.2752, 0.4796, 0.9973], ["Al", 0.4858, 0.2728, 0.0003], ["Ga", 0.783, 0.9752, 0.0027], ["Al", 0.546, 0.7239, 0.9989], ["Ga", 0.7425, 0.5064, 0.0029], ["O", 0.6965, 0.161, 0.8093], ["O", 0.6863, 0.8274, 0.6436], ["O", 0.2531, 0.038, 0.7226], ["O", 0.2725, 0.8279, 0.7838], ["Zr", 0.3404, 0.6909, 0.7163], ["O", 0.6513, 0.7728, 0.7384], ["Zr", 0.6219, 0.1633, 0.54], ["O", 0.0187, 0.3186, 0.9511], ["O", 0.5579, 0.2833, 0.8732], ["O", 0.3677, 0.5316, 0.8641], ["Zr", 0.5786, 0.7471, 0.8004], ["O", 0.0336, 0.5488, 0.4943], ["O", 0.6319, 0.0046, 0.6933], ["O", 0.6636, 0.1829, 0.4815], ["Zr", 0.3568, 0.9769, 0.7729], ["Zr", 0.0569, 0.6444, 0.544], ["Zr", 0.0462, 0.9294, 0.5892], ["O", 0.1199, 0.6865, 0.8246], ["Zr", 0.1023, 0.3895, 0.9058], ["O", 0.3603, 0.8657, 0.4845], ["O", 0.7758, 0.2137, 0.8975], ["O", 0.5581, 0.2006, 0.9589], ["Ta", 0.6655, 0.0882, 0.7486], ["O", 0.1906, 0.4616, 0.8162], ["O", 0.9432, 0.5287, 0.8073], ["Zr", 0.3018, 0.8287, 0.5496], ["O", 0.9095, 0.3992, 0.7402], ["Zr", 0.4022, 0.4141, 0.9061], ["O", 0.5127, 0.9122, 0.7928], ["O", 0.8073, 0.163, 0.6394], ["O", 0.901, 0.8679, 0.9778], ["O", 0.7257, 0.6366, 0.813], ["Zr", 0.2235, 0.2816, 0.8225], ["O", 0.8815, 0.672, 0.6468], ["O", 0.9918, 0.6452, 0.7365], ["O", 0.658, 0.633, 0.9767], ["O", 0.063, 0.4891, 0.6884], ["O", 0.1309, 0.2962, 0.7652], ["O", 0.044, 0.2803, 0.8567], ["O", 0.569, 0.4965, 0.9084], ["O", 0.4155, 0.7068, 0.5702], ["Zr", 0.1436, 0.68, 0.9124], ["Zr", 0.7771, 0.4875, 0.7811], ["O", 0.3936, 0.3048, 0.8107], ["O", 0.6151, 0.3978, 0.7838], ["Zr", 0.8792, 0.2142, 0.8436], ["O", 0.5717, 0.0634, 0.5995], ["O", 0.5008, 0.694, 0.6715], ["O", 0.8446, 0.5784, 0.5544], ["O", 0.2474, 0.2283, 0.5771], ["Ta", 0.5543, 0.2689, 0.8105], ["O", 0.8319, 0.4291, 0.6597], ["Zr", 0.1073, 0.1176, 0.7513], ["O", 0.7732, 0.4062, 0.9587], ["O", 0.4206, 0.8763, 0.7106], ["O", 0.4389, 0.6589, 0.777], ["O", 0.3692, 0.9087, 0.6105], ["Zr", 0.0934, 0.7659, 0.7656], ["Zr", 0.9032, 0.9576, 0.8002], ["O", 0.1253, 0.1068, 0.9766], ["O", 0.7812, 0.084, 0.558], ["O", 0.4885, 0.0433, 0.5196], ["O", 0.9354, 0.7826, 0.556], ["Zr", 0.2775, 0.9364, 0.6667], ["Zr", 0.4094, 0.8654, 0.9073], ["Zr", 0.8337, 0.9158, 0.5276], ["Zr", 0.1426, 0.183, 0.6382], ["Ta", 0.5847, 0.8324, 0.6916], ["O", 0.8892, 0.0192, 0.8622], ["O", 0.7041, 0.8447, 0.5612], ["O", 0.2004, 0.7184, 0.5093], ["Ta", 0.8959, 0.5602, 0.69], ["O", 0.7304, 0.3215, 0.5587], ["O", 0.1354, 0.1192, 0.4655], ["O", 0.8183, 0.8442, 0.4733], ["O", 0.3092, 0.9292, 0.9513], ["O", 0.2392, 0.1032, 0.802], ["Zr", 0.4643, 0.6029, 0.6135], ["O", 0.2356, 0.5065, 0.9368], ["O", 0.5104, 0.145, 0.7652], ["O", 0.5054, 0.0061, 0.8889], ["O", 0.7556, 0.2007, 0.7235], ["O", 0.7617, 0.5718, 0.7248], ["O", 0.108, 0.532, 0.5874], ["Zr", 0.0734, 0.4761, 0.7634], ["Zr", 0.724, 0.0084, 0.6236], ["Zr", 0.8729, 0.9015, 0.9123], ["O", 0.0331, 0.5495, 0.891], ["O", 0.3145, 0.5869, 0.6643], ["O", 0.9998, 0.7818, 0.8948], ["Zr", 0.3661, 0.3624, 0.5435], ["O", 0.9535, 0.1334, 0.7899], ["Zr", 0.6388, 0.6656, 0.9086], ["O", 0.2387, 0.0066, 0.5522], ["O", 0.8812, 0.9277, 0.6104], ["O", 0.2856, 0.7512, 0.8808], ["O", 0.1191, 0.9833, 0.645], ["Zr", 0.7799, 0.7139, 0.5951], ["O", 0.0382, 0.1128, 0.5855], ["O", 0.7573, 0.9611, 0.7678], ["O", 0.4753, 0.2455, 0.5653], ["O", 0.1051, 0.7042, 0.971], ["O", 0.3966, 0.3793, 0.9736], ["O", 0.2043, 0.7927, 0.7011], ["O", 0.6512, 0.6062, 0.4815], ["O", 0.9919, 0.2677, 0.5292], ["O", 0.2265, 0.3228, 0.6586], ["Zr", 0.1862, 0.4801, 0.6412], ["O", 0.5134, 0.7722, 0.9465], ["Zr", 0.887, 0.2776, 0.6841], ["O", 0.0375, 0.1735, 0.6952], ["Zr", 0.7133, 0.4882, 0.5329], ["O", 0.2183, 0.6049, 0.7541], ["O", 0.7672, 0.789, 0.887], ["O", 0.5019, 0.4439, 0.5098], ["Zr", 0.1342, 0.1647, 0.5294], ["O", 0.9965, 0.2999, 0.6264], ["O", 0.7994, 0.3697, 0.838], ["O", 0.8205, 0.4062, 0.4794], ["O", 0.9299, 0.7874, 0.8065], ["O", 0.5321, 0.7415, 0.8635], ["Zr", 0.6248, 0.1157, 0.9128], ["Zr", 0.7211, 0.3955, 0.9008], ["O", 0.1549, 0.7884, 0.5842], ["Zr", 0.3855, 0.0848, 0.5865], ["O", 0.7376, 0.0006, 0.944], ["Zr", 0.9097, 0.6544, 0.8526], ["O", 0.6353, 0.5872, 0.5886], ["O", 0.0043, 0.9906, 0.5152], ["O", 0.2579, 0.2917, 0.4986], ["O", 0.3569, 0.4702, 0.5939], ["O", 0.7864, 0.5649, 0.8919], ["Zr", 0.2886, 0.6295, 0.82], ["O", 0.0461, 0.9417, 0.7601], ["Zr", 0.8903, 0.238, 0.5789], ["O", 0.3165, 0.1068, 0.6444], ["O", 0.2636, 0.3086, 0.8877]]}, "definitions": "The barrier for holes is the channel's valence edge less the insulator's, and that for electrons is the insulator's conduction edge less the channel's. By our own rule, the glass's valence edge passes over one filled level for every 20 anions, which in oxides usually puts it 0.2 to 0.7 eV under the highest, and with nitrogen can put it further. Its conduction edge passes over up to as many empty levels that are spread over fewer than ten atoms.", "run_times": ["r²SCAN and HSE06 on the channel's crystal in our DFT code (8 atoms): 41 s on 16 vCPUs (AMD EPYC).", "melt, quench and vibrations of the glass with PET-MAD, 6 runs (107 atoms): 2,308 to 2,404 s each on 4 vCPUs (AMD EPYC).", "r²SCAN relaxation of the glass in our DFT code, 6 runs (107 atoms): 113 to 614 s each on 16 vCPUs (AMD EPYC, Intel Xeon).", "levels of the glass in our DFT code, once with HSE06 and twice with dielectric-dependent PBE0, 6 runs (107 atoms): 336 to 632 s each on 16 vCPUs (AMD EPYC, Intel Xeon).", "melt and quench of the insulator on the channel with PET-MAD, 10 runs (225 atoms): 626 to 1,430 s each on 16 vCPUs (AMD EPYC, Intel Xeon).", "r²SCAN relaxation of the stack in our DFT code, 10 runs (225 atoms): 174 to 459 s each on 16 vCPUs (AMD EPYC, Intel Xeon)."]}